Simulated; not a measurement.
{"series": "Wet etching by H₂O₂, as an oxidant, with 3 further water molecules: A bond on an edge of a ten-atom cage cut from silicon and capped with H, as on a (100) face", "what_changes": "the centre's groups", "about": "These values are gathered from the members' own records, and the series may have further members that aren't given here. A pair of members is compared in the methods that have both. The methods disagree on it if two put it in opposite orders, each by more than any stated margin, and it's otherwise too close to tell if one is within that margin. Signs are counted likewise. A percentage is null where the mean size is within the margin. Agreement between methods doesn't show that they're right.", "quantities": [{"quantity": "the free-energy barrier at 25 °C, in kJ/mol, as the largest rise from the separate reactants, their complex or an intermediate", "methods_and_checks": ["Each cluster is a free molecule, whose name gives the bond that breaks after a dash, or as atoms 1 and 2 of its SMILES, and one step's rate isn't a film's etch rate. The functionals' values are def2-TZVPD single points by PySCF 2.15.1, in SMD water unless another continuum is named, on B3LYP-D4's structures, which a learned potential proposed, and with B3LYP-D4's vibrations. Any CCSD(T) is Psi4 1.11's DLPNO, with MP2's correction to the basis limit and ωB97M-V's solvation. The separate reactants are the cluster alone, and the etchant with its waters, each at 1 mol/L but for water, which is pure. Every method's barrier is along the path whose top is the lowest found by ωB97M-V, though it may start from a minimum beside that path, and every method's highest free energy is on that same path, which needn't be the lowest by the other methods. These calculations missed their check against measurements. ωB97M-V's barriers are 13 kJ/mol (17%) off on average for molecules in water, and order 49 of 53 clearly different pairs rightly, but its differences are about as far off as the measured ones are large. Against films' etch rates it's 27 kJ/mol (30%) off for Si, Ge and their compounds, and 44 (54%) too low for metals' oxides. It orders only 24 of 35 clear pairs of films rightly, and wrongly makes nitride faster than silica in dilute HF, and Ge slower than Si in H₂O₂.", "In our oxidations by peroxides, ωB97M-V is on average 14 kJ/mol (about 12% of the barrier) above CCSD(T) at 100 highest saddles whose O–O is over 1.7 Å, by up to 49, but on average level with it at 292 shorter ones. So a barrier with a long O–O is probably too high, and its choice between two mechanisms with unlike O–O lengths is unreliable.", "The products' complex is the lowest oxidised form that was found, which may lie further steps beyond the last saddle."], "members": [{"member": "SiH₂–Si on an edge of a ten-atom cage cut from silicon and capped with H, as on a (100) face", "note": "Oxidation in several steps. Its record lists a doubt.", "ωB97M-V": 129.2, "PBE0-D3(BJ)": 125.1, "r²SCAN-D4": 102.0, "LC-ωPBE-D3(BJ)": 149.6, "ωB97M-V in C-PCM": 142.0}, {"member": "SiH(OH)–Si on an edge of a ten-atom cage cut from silicon and capped with H, as on a (100) face", "note": "Oxidation in several steps.", "ωB97M-V": 84.6, "PBE0-D3(BJ)": 75.8, "r²SCAN-D4": 62.1, "LC-ωPBE-D3(BJ)": 105.7, "ωB97M-V in C-PCM": 85.1}, {"member": "SiHF–Si on an edge of a ten-atom cage cut from silicon and capped with H, as on a (100) face", "note": "Oxidation in several steps.", "ωB97M-V": 87.9, "PBE0-D3(BJ)": 78.4, "r²SCAN-D4": 41.4, "LC-ωPBE-D3(BJ)": 108.4, "ωB97M-V in C-PCM": 98.4}, {"member": "Si(OH)₂–Si on an edge of a ten-atom cage cut from silicon and capped with H, as on a (100) face", "note": "Oxidation in several steps.", "ωB97M-V": 82.2, "PBE0-D3(BJ)": 69.4, "r²SCAN-D4": 53.5, "LC-ωPBE-D3(BJ)": 98.5, "ωB97M-V in C-PCM": 85.3}, {"member": "Si(OH)F–Si on an edge of a ten-atom cage cut from silicon and capped with H, as on a (100) face", "note": "Oxidation in several steps.", "ωB97M-V": 69.1, "PBE0-D3(BJ)": 60.3, "r²SCAN-D4": 35.6, "LC-ωPBE-D3(BJ)": 87.8, "ωB97M-V in C-PCM": 76.9}, {"member": "SiF₂–Si on an edge of a ten-atom cage cut from silicon and capped with H, as on a (100) face", "note": "Oxidation in several steps.", "ωB97M-V": 57.7, "PBE0-D3(BJ)": 48.3, "r²SCAN-D4": 31.9, "LC-ωPBE-D3(BJ)": 74.7, "ωB97M-V in C-PCM": 67.2}], "agreement": {"margin": 4.0, "all methods": {"on_each_member's_sign": {"agree": 6, "disagree": 0}, "on_each_pair's_order": {"agree": 11, "disagree": 2, "too_close_to_tell": 2}}, "PBE0-D3(BJ) against ωB97M-V": {"on_each_member's_sign": {"agree": 6, "disagree": 0}, "on_each_pair's_order": {"agree": 13, "disagree": 0, "too_close_to_tell": 2}, "mean_difference": -8.9, "mean_absolute_difference_as_percent_of_the_mean_size": 10.5, "mean_absolute_difference_in_changes_between_members_as_percent_of_their_mean_size": 11.1}, "r²SCAN-D4 against ωB97M-V": {"on_each_member's_sign": {"agree": 6, "disagree": 0}, "on_each_pair's_order": {"agree": 11, "disagree": 1, "too_close_to_tell": 3}, "mean_difference": -30.7, "mean_absolute_difference_as_percent_of_the_mean_size": 36.1, "mean_absolute_difference_in_changes_between_members_as_percent_of_their_mean_size": 34.7}, "LC-ωPBE-D3(BJ) against ωB97M-V": {"on_each_member's_sign": {"agree": 6, "disagree": 0}, "on_each_pair's_order": {"agree": 13, "disagree": 0, "too_close_to_tell": 2}, "mean_difference": 19.0, "mean_absolute_difference_as_percent_of_the_mean_size": 22.3, "mean_absolute_difference_in_changes_between_members_as_percent_of_their_mean_size": 8.7}, "ωB97M-V in C-PCM against ωB97M-V": {"on_each_member's_sign": {"agree": 6, "disagree": 0}, "on_each_pair's_order": {"agree": 13, "disagree": 0, "too_close_to_tell": 2}, "mean_difference": 7.37, "mean_absolute_difference_as_percent_of_the_mean_size": 8.7, "mean_absolute_difference_in_changes_between_members_as_percent_of_their_mean_size": 20.5}}}, {"quantity": "the path's highest free energy above the separate reactants at 25 °C, in kJ/mol", "methods_and_checks": ["Each cluster is a free molecule, whose name gives the bond that breaks after a dash, or as atoms 1 and 2 of its SMILES, and one step's rate isn't a film's etch rate. The functionals' values are def2-TZVPD single points by PySCF 2.15.1, in SMD water unless another continuum is named, on B3LYP-D4's structures, which a learned potential proposed, and with B3LYP-D4's vibrations. Any CCSD(T) is Psi4 1.11's DLPNO, with MP2's correction to the basis limit and ωB97M-V's solvation. The separate reactants are the cluster alone, and the etchant with its waters, each at 1 mol/L but for water, which is pure. Every method's barrier is along the path whose top is the lowest found by ωB97M-V, though it may start from a minimum beside that path, and every method's highest free energy is on that same path, which needn't be the lowest by the other methods. These calculations missed their check against measurements. ωB97M-V's barriers are 13 kJ/mol (17%) off on average for molecules in water, and order 49 of 53 clearly different pairs rightly, but its differences are about as far off as the measured ones are large. Against films' etch rates it's 27 kJ/mol (30%) off for Si, Ge and their compounds, and 44 (54%) too low for metals' oxides. It orders only 24 of 35 clear pairs of films rightly, and wrongly makes nitride faster than silica in dilute HF, and Ge slower than Si in H₂O₂.", "In our oxidations by peroxides, ωB97M-V is on average 14 kJ/mol (about 12% of the barrier) above CCSD(T) at 100 highest saddles whose O–O is over 1.7 Å, by up to 49, but on average level with it at 292 shorter ones. So a barrier with a long O–O is probably too high, and its choice between two mechanisms with unlike O–O lengths is unreliable.", "The products' complex is the lowest oxidised form that was found, which may lie further steps beyond the last saddle."], "members": [{"member": "SiH₂–Si on an edge of a ten-atom cage cut from silicon and capped with H, as on a (100) face", "ωB97M-V": 129.2, "PBE0-D3(BJ)": 125.1, "r²SCAN-D4": 102.0, "LC-ωPBE-D3(BJ)": 149.6, "ωB97M-V in C-PCM": 142.0}, {"member": "SiH(OH)–Si on an edge of a ten-atom cage cut from silicon and capped with H, as on a (100) face", "ωB97M-V": 84.6, "PBE0-D3(BJ)": 75.8, "r²SCAN-D4": 62.1, "LC-ωPBE-D3(BJ)": 105.7, "ωB97M-V in C-PCM": 85.1}, {"member": "SiHF–Si on an edge of a ten-atom cage cut from silicon and capped with H, as on a (100) face", "ωB97M-V": 87.9, "PBE0-D3(BJ)": 78.4, "r²SCAN-D4": 41.4, "LC-ωPBE-D3(BJ)": 108.4, "ωB97M-V in C-PCM": 98.4}, {"member": "Si(OH)₂–Si on an edge of a ten-atom cage cut from silicon and capped with H, as on a (100) face", "ωB97M-V": 82.2, "PBE0-D3(BJ)": 69.4, "r²SCAN-D4": 53.5, "LC-ωPBE-D3(BJ)": 98.5, "ωB97M-V in C-PCM": 85.3}, {"member": "Si(OH)F–Si on an edge of a ten-atom cage cut from silicon and capped with H, as on a (100) face", "ωB97M-V": 69.1, "PBE0-D3(BJ)": 60.3, "r²SCAN-D4": 35.6, "LC-ωPBE-D3(BJ)": 87.8, "ωB97M-V in C-PCM": 76.9}, {"member": "SiF₂–Si on an edge of a ten-atom cage cut from silicon and capped with H, as on a (100) face", "ωB97M-V": 57.7, "PBE0-D3(BJ)": 48.3, "r²SCAN-D4": 31.9, "LC-ωPBE-D3(BJ)": 74.7, "ωB97M-V in C-PCM": 67.2}], "agreement": {"margin": 4.0, "all methods": {"on_each_member's_sign": {"agree": 6, "disagree": 0}, "on_each_pair's_order": {"agree": 11, "disagree": 2, "too_close_to_tell": 2}}, "PBE0-D3(BJ) against ωB97M-V": {"on_each_member's_sign": {"agree": 6, "disagree": 0}, "on_each_pair's_order": {"agree": 13, "disagree": 0, "too_close_to_tell": 2}, "mean_difference": -8.9, "mean_absolute_difference_as_percent_of_the_mean_size": 10.5, "mean_absolute_difference_in_changes_between_members_as_percent_of_their_mean_size": 11.1}, "r²SCAN-D4 against ωB97M-V": {"on_each_member's_sign": {"agree": 6, "disagree": 0}, "on_each_pair's_order": {"agree": 11, "disagree": 1, "too_close_to_tell": 3}, "mean_difference": -30.7, "mean_absolute_difference_as_percent_of_the_mean_size": 36.1, "mean_absolute_difference_in_changes_between_members_as_percent_of_their_mean_size": 34.7}, "LC-ωPBE-D3(BJ) against ωB97M-V": {"on_each_member's_sign": {"agree": 6, "disagree": 0}, "on_each_pair's_order": {"agree": 13, "disagree": 0, "too_close_to_tell": 2}, "mean_difference": 19.0, "mean_absolute_difference_as_percent_of_the_mean_size": 22.3, "mean_absolute_difference_in_changes_between_members_as_percent_of_their_mean_size": 8.7}, "ωB97M-V in C-PCM against ωB97M-V": {"on_each_member's_sign": {"agree": 6, "disagree": 0}, "on_each_pair's_order": {"agree": 13, "disagree": 0, "too_close_to_tell": 2}, "mean_difference": 7.37, "mean_absolute_difference_as_percent_of_the_mean_size": 8.7, "mean_absolute_difference_in_changes_between_members_as_percent_of_their_mean_size": 20.5}}}, {"quantity": "the free energy of the whole reaction with the neutral reagent, between separate molecules with no explicit water at 25 °C, in kJ/mol", "methods_and_checks": ["Each cluster is a free molecule, whose name gives the bond that breaks after a dash, or as atoms 1 and 2 of its SMILES, and one step's rate isn't a film's etch rate. The functionals' values are def2-TZVPD single points by PySCF 2.15.1, in SMD water unless another continuum is named, on B3LYP-D4's structures, which a learned potential proposed, and with B3LYP-D4's vibrations. Any CCSD(T) is Psi4 1.11's DLPNO, with MP2's correction to the basis limit and ωB97M-V's solvation. The separate reactants are the cluster alone, and the etchant with its waters, each at 1 mol/L but for water, which is pure.", "Against eight measured equilibria, ωB97M-V's net reactions are 28 kJ/mol (109%) too favourable for the four in which HF replaces a borate's OH, and 6 (47%) off on average for the rest."], "members": [{"member": "SiH₂–Si on an edge of a ten-atom cage cut from silicon and capped with H, as on a (100) face", "ωB97M-V": -463.4, "PBE0-D3(BJ)": -438.4, "r²SCAN-D4": -453.0, "LC-ωPBE-D3(BJ)": -452.1, "CCSD(T)": -468.3, "ωB97M-V in C-PCM": -465.5}, {"member": "SiH(OH)–Si on an edge of a ten-atom cage cut from silicon and capped with H, as on a (100) face", "ωB97M-V": -499.3, "PBE0-D3(BJ)": -472.2, "r²SCAN-D4": -487.7, "LC-ωPBE-D3(BJ)": -487.4, "CCSD(T)": -504.1, "ωB97M-V in C-PCM": -501.4}, {"member": "SiHF–Si on an edge of a ten-atom cage cut from silicon and capped with H, as on a (100) face", "ωB97M-V": -500.2, "PBE0-D3(BJ)": -474.2, "r²SCAN-D4": -489.6, "LC-ωPBE-D3(BJ)": -488.8, "CCSD(T)": -506.0, "ωB97M-V in C-PCM": -502.4}, {"member": "Si(OH)₂–Si on an edge of a ten-atom cage cut from silicon and capped with H, as on a (100) face", "ωB97M-V": -515.2, "PBE0-D3(BJ)": -491.2, "r²SCAN-D4": -507.7, "LC-ωPBE-D3(BJ)": -504.3, "CCSD(T)": -522.5, "ωB97M-V in C-PCM": -516.9}, {"member": "Si(OH)F–Si on an edge of a ten-atom cage cut from silicon and capped with H, as on a (100) face", "ωB97M-V": -516.9, "PBE0-D3(BJ)": -491.8, "r²SCAN-D4": -508.2, "LC-ωPBE-D3(BJ)": -505.8, "CCSD(T)": -524.1, "ωB97M-V in C-PCM": -519.0}, {"member": "SiF₂–Si on an edge of a ten-atom cage cut from silicon and capped with H, as on a (100) face", "ωB97M-V": -519.0, "PBE0-D3(BJ)": -493.5, "r²SCAN-D4": -509.1, "LC-ωPBE-D3(BJ)": -508.3, "CCSD(T)": -526.3, "ωB97M-V in C-PCM": -521.2}], "agreement": {"margin": 4.0, "all methods": {"on_each_member's_sign": {"agree": 6, "disagree": 0}, "on_each_pair's_order": {"agree": 11, "disagree": 0, "too_close_to_tell": 4}}, "PBE0-D3(BJ) against ωB97M-V": {"on_each_member's_sign": {"agree": 6, "disagree": 0}, "on_each_pair's_order": {"agree": 11, "disagree": 0, "too_close_to_tell": 4}, "mean_difference": 25.5, "mean_absolute_difference_as_percent_of_the_mean_size": 5.1, "mean_absolute_difference_in_changes_between_members_as_percent_of_their_mean_size": 5.5}, "r²SCAN-D4 against ωB97M-V": {"on_each_member's_sign": {"agree": 6, "disagree": 0}, "on_each_pair's_order": {"agree": 11, "disagree": 0, "too_close_to_tell": 4}, "mean_difference": 9.78, "mean_absolute_difference_as_percent_of_the_mean_size": 1.9, "mean_absolute_difference_in_changes_between_members_as_percent_of_their_mean_size": 7.7}, "LC-ωPBE-D3(BJ) against ωB97M-V": {"on_each_member's_sign": {"agree": 6, "disagree": 0}, "on_each_pair's_order": {"agree": 11, "disagree": 0, "too_close_to_tell": 4}, "mean_difference": 11.2, "mean_absolute_difference_as_percent_of_the_mean_size": 2.2, "mean_absolute_difference_in_changes_between_members_as_percent_of_their_mean_size": 2.2}, "CCSD(T) against ωB97M-V": {"on_each_member's_sign": {"agree": 6, "disagree": 0}, "on_each_pair's_order": {"agree": 11, "disagree": 0, "too_close_to_tell": 4}, "mean_difference": -6.22, "mean_absolute_difference_as_percent_of_the_mean_size": 1.2, "mean_absolute_difference_in_changes_between_members_as_percent_of_their_mean_size": 6.1}, "ωB97M-V in C-PCM against ωB97M-V": {"on_each_member's_sign": {"agree": 6, "disagree": 0}, "on_each_pair's_order": {"agree": 11, "disagree": 0, "too_close_to_tell": 4}, "mean_difference": -2.07, "mean_absolute_difference_as_percent_of_the_mean_size": 0.4, "mean_absolute_difference_in_changes_between_members_as_percent_of_their_mean_size": 0.8}}}]}